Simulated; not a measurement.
{"formula": "Ti4MoMn5", "space_group": "P4/mmm", "property": "altermagnetism and spin splitting", "method": {"name": "r²SCAN", "program": "dft", "known_error": "Its classing of a given order agreed with a second analysis for all 137 antiferromagnets in our tests, so it is as sure as the calculated order and structure."}, "notes": ["The remaining notes are on the crystal's structure and ground state.", "r²SCAN can give a metal moments that are too large, or that the real one lacks, and can choose the wrong order."], "caution": "The crystal's structure or ground state is in some doubt; see the notes after the results.", "values": {"is_altermagnet": false, "largest_spin_moment_within_a_sphere_μB": 2.24}, "structure": {"cell": {"a": 2.984, "c": 15.004}, "sites": [["Ti", "2g", 0, 0, 0.1975], ["Ti", "2g", 0, 0, 0.3959], ["Mo", "1a", 0, 0, 0], ["Mn", "1d", 0.5, 0.5, 0.5], ["Mn", "2h", 0.5, 0.5, 0.0961], ["Mn", "2h", 0.5, 0.5, 0.2984]], "relaxed_in": "r²SCAN", "starting_structure": "a calculated one from the Alexandria database"}, "ground_state": {"method": "r²SCAN", "program": "dft", "energy_above_hull_meV_per_atom": 58, "magnetic_order": "antiferromagnetic", "kind_of_order_is_decided_in_this_method": false}, "notes_on_the_results": {"notes": ["In the calculated order, spins are parallel out to 8.50 Å, and opposed in 1/5 of the Mn3–Mn3 pairs at 8.95 Å and in none of the Mn1–Mn3 pairs at 8.96 Å. That leaves out the Mn atoms with smaller moments. An element's sites are numbered as they come in the structure. The real crystal's pattern can be another.", "It isn't an altermagnet, since a translation takes one spin's atoms to the other's, which makes the two spins' bands the same at every k-point. None of the orders that were searched is one.", "The remaining notes are on the crystal's structure and ground state.", "The magnetic order is undecided, since the lowest states are too close to rank with confidence."]}}